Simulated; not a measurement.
{"formula": "Li2ZnGeSe4", "space_group": "Pc", "property": "elastic stiffness", "method": {"name": "r²SCAN, from the stresses under strains of about 1% with the atoms relaxed, at 0 K", "program": "dft", "known_error": "In our tests of r²SCAN on semiconductors and insulators without moments, the bulk modulus was typically 6% from the measured one (167 crystals), and the shear modulus 4%, mostly too high (57)."}, "notes": ["The constants are the independent ones, in Voigt's notation, with x along a and y in the plane of a and b.", "The first three moduli are a polycrystal's, as Hill's means of Reuss's and Voigt's bounds, and they give the sound speeds and the Debye temperature. The hydrostatic bulk modulus is a single crystal's, in the limit of zero pressure. The minimum conductivity is Cahill's estimate of what vibrations alone would carry in the same solid fully disordered, at high temperature, and isn't the crystal's.", "An elastically stable crystal can still have unstable vibrations.", "The remaining notes are on the crystal's structure and ground state.", "The gap in r²SCAN is typically 20 to 30% too narrow, by our tests."], "structure": {"cell": {"a": 6.59, "b": 6.882, "c": 10.556, "beta": 128.42}, "sites": [["Li", "2a", 0, 0.1552, 0], ["Li", "2a", 0.2513, 0.3288, 0.7573], ["Zn", "2a", 0.7421, 0.3197, 0.2492], ["Ge", "2a", 0.4957, 0.1771, 0.5021], ["Se", "2a", 0.1334, 0.19, 0.4993], ["Se", "2a", 0.3834, 0.3235, 0.264], ["Se", "2a", 0.6177, 0.1479, 0.0073], ["Se", "2a", 0.8458, 0.3392, 0.7369]], "relaxed_in": "r²SCAN", "starting_structure": "a measured one from the Crystallography Open Database"}, "values": {"bulk_modulus_GPa": 37.3, "shear_modulus_GPa": 17.8, "young_modulus_GPa": 46.1, "poisson_ratio": 0.29, "elastically_stable": true, "elastic_constants_GPa": {"C11": 72.0, "C12": 21.0, "C13": 22.3, "C22": 64.2, "C23": 30.3, "C33": 53.6, "C44": 19.7, "C55": 18.4, "C66": 14.2, "C15": 0.1, "C25": -0.3, "C35": 0.8, "C46": -0.5}, "density_g_per_cm3": 4.14, "hydrostatic_bulk_modulus_GPa": 37.2, "bulk_modulus_bounds_GPa": [37.2, 37.4], "shear_modulus_bounds_GPa": [17.4, 18.2], "universal_anisotropy_index": 0.24, "bulk_over_shear_modulus": 2.1, "young_moduli_along_x_y_z_GPa": [61.2, 45.9, 36.9], "linear_compressibilities_along_x_y_z_per_TPa": [8.27, 7.75, 10.8], "longitudinal_sound_speed_km_per_s": 3.84, "transverse_sound_speed_km_per_s": 2.07, "mean_sound_speed_km_per_s": 2.31, "debye_temperature_K": 241, "minimum_lattice_thermal_conductivity_W_per_m_K": 0.54}, "measured": ["Measured: density 4.193 g/cm³ (monoclinic, calculated from X-ray cell)."], "ground_state": {"method": "r²SCAN", "program": "dft", "energy_above_hull_meV_per_atom": 0, "magnetic_order": "none"}, "run_times": {"this_property": ["r²SCAN relaxation in a fixed cell for the elastic constants, 9 runs (16 atoms, 54 k-points): from 21 s (3 steps) to 44 s (5 steps) on 16 vCPUs (AMD EPYC), summing to 4.8 min."]}}